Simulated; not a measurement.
{"material": "amorphous Ge₀.₆Si₀.₄O₂ on Si", "family": "amorphous insulators on silicon, germanium and other cubic channels", "design": {"channel": "Si", "host": "Ge", "guest": "Si", "share": 0.4, "nitrogen": 0}, "what": "one periodic stack of amorphous Ge₀.₆Si₀.₄O₂ and Si(001), with two interfaces", "formula": "Ge25O100Si105", "method": "A stack is periodic, with two abrupt interfaces on Si(001), and has no native oxide, interlayer, hydrogen or fixed charge. The insulator has just enough extra anions to take the electrons of the faces' cut bonds. The insulator was melted and quenched between the faces by the learned potential PET-MAD, with every mass set to 25 u, under restraints that keep the channel whole, its back bonds free of anions, the anions apart and the film unpolarised. Then r²SCAN relaxed it for up to about eight steps at one k-point, with the channel's inner planes held, and lined up the two sides by the potentials at their atoms. The insulator's edges are medians over 6 cells of the glass alone, which PET-MAD quenched and r²SCAN relaxed. They are from PBE0 with 1/ε∞ of exact exchange, in one snapshot of PET-MAD's zero-point and 300 K vibrations. The channel's edges are HSE06's at r²SCAN's lattice, with the valence edge raised as spin–orbit coupling raises r²SCAN's. The code is our DFT code, but for the channel's lattice and spin–orbit shift and the glass's ε∞, which are VASP's.", "check_against_measurements": {"summary": "This method failed its check, against internal photoemission from one group on 12 channels and photoemission from seven groups on silicon. Between channels, a change in the insulator's conduction edge over the channel's valence edge was 0.68 eV off (root mean square), where 0.5 was allowed and predicting no change gives 0.70. A change of insulator was 0.69 eV off for electrons, against 0.64, and 0.87 for holes, against 0.92. Without silica, both were about twice as far off as predicting no change. Against internal photoemission, the conduction edges of insulators other than silica lay 0.5 eV too low on silicon, on average, and 0.5 eV too high on germanium. Barriers for holes were 0.7 eV too high on average, and Al₂O₃'s and HfO₂'s on silicon 0.9 to 2.3 eV too high. Nine of the alloy channels weren't compared, SiGe among them. The channel's gap, which the barrier for electrons subtracts, is unchecked, as are the density, the permittivity and the bonds.", "properties": {}}, "caveats": ["The potential feels no long-range field, and it sets where the ions near the interface end up, and so the interface's dipole. Melting eight pairs again in r²SCAN moved their mean barriers by up to 0.7 eV, and the standard errors leave that out.", "A stack has a gap if r²SCAN gives it over 0.3 eV at its one k-point. The others are averaged in, and the mean is unsound if they are the majority.", "By our own rule, a cell is partly crystallised if its cations' strongest Bragg peak is over half a perfect crystal's. Glassy ones have 0.15 to 0.4 of it, and some lie between.", "The hybrid's gaps of these glasses can miss those of real films by about 2 eV either way. Silica's is 9.9 eV against a measured 8.9 (Afanas'ev and Stesmans, 2000)."], "this_stack": {"electron_barrier_ev": null, "hole_barrier_ev": null, "r2scan_gap_at_one_k_point_ev": 0.115}, "mean_of_all_stacks": {"electron_barrier_ev": null, "hole_barrier_ev": null, "percent_with_a_gap": 0.0}, "partly_crystallised": false, "strongest_bragg_peak_of_the_cations": 0.229, "mean_atom_of_the_channel_faces": {"bonds_to_insulator_anions": 2.188, "bonds_to_insulator_cations": 0.0, "bonds_along_the_face": 0.0, "share_with_under_four_bonds": 0.0}, "largest_force_left_ev_angstrom": 0.17, "quench_ps": 13.8, "structure_from_learned_potential": {"lattice_angstrom": [[10.88, 0.0, 0.0], [0.0, 10.88, 0.0], [0.0, 0.0, 33.664]], "sites_fractional": [["Si", 0.0146, 0.0384, 0.4103], ["Si", 0.2349, 0.2365, 0.4077], ["Si", 0.9714, 0.4475, 0.403], ["Si", 0.2361, 0.7631, 0.4124], ["Si", 0.5477, 0.0261, 0.4024], ["Si", 0.728, 0.2667, 0.4098], ["Si", 0.5161, 0.5259, 0.3944], ["Si", 0.7282, 0.7266, 0.4044], ["Si", 0.1281, 0.3682, 0.3627], ["Si", 0.3815, 0.1252, 0.3681], ["Si", 0.117, 0.8845, 0.3687], ["Si", 0.365, 0.6436, 0.3639], ["Si", 0.6215, 0.3731, 0.3602], ["Si", 0.8689, 0.1343, 0.3666], ["Si", 0.6335, 0.8737, 0.362], ["Si", 0.8813, 0.6199, 0.3677], ["Si", 0.9989, 0.2457, 0.3233], ["Si", 0.2511, 0.0009, 0.3264], ["Si", 0.0009, 0.7512, 0.3263], ["Si", 0.2499, 0.5037, 0.3243], ["Si", 0.4953, 0.2469, 0.3229], ["Si", 0.7581, 0.0028, 0.3238], ["Si", 0.4991, 0.7551, 0.3227], ["Si", 0.7534, 0.5023, 0.3237], ["Si", 0.125, 0.125, 0.2828], ["Si", 0.375, 0.375, 0.2828], ["Si", 0.125, 0.625, 0.2828], ["Si", 0.375, 0.875, 0.2828], ["Si", 0.625, 0.125, 0.2828], ["Si", 0.875, 0.375, 0.2828], ["Si", 0.625, 0.625, 0.2828], ["Si", 0.875, 0.875, 0.2828], ["Si", 0.0, 0.0, 0.2424], ["Si", 0.25, 0.25, 0.2424], ["Si", 0.0, 0.5, 0.2424], ["Si", 0.25, 0.75, 0.2424], ["Si", 0.5, 0.0, 0.2424], ["Si", 0.75, 0.25, 0.2424], ["Si", 0.5, 0.5, 0.2424], ["Si", 0.75, 0.75, 0.2424], ["Si", 0.125, 0.375, 0.202], ["Si", 0.375, 0.125, 0.202], ["Si", 0.125, 0.875, 0.202], ["Si", 0.375, 0.625, 0.202], ["Si", 0.625, 0.375, 0.202], ["Si", 0.875, 0.125, 0.202], ["Si", 0.625, 0.875, 0.202], ["Si", 0.875, 0.625, 0.202], ["Si", 0.0, 0.25, 0.1616], ["Si", 0.25, 0.0, 0.1616], ["Si", 0.0, 0.75, 0.1616], ["Si", 0.25, 0.5, 0.1616], ["Si", 0.5, 0.25, 0.1616], ["Si", 0.75, 0.0, 0.1616], ["Si", 0.5, 0.75, 0.1616], ["Si", 0.75, 0.5, 0.1616], ["Si", 0.125, 0.125, 0.1212], ["Si", 0.375, 0.375, 0.1212], ["Si", 0.125, 0.625, 0.1212], ["Si", 0.375, 0.875, 0.1212], ["Si", 0.625, 0.125, 0.1212], ["Si", 0.875, 0.375, 0.1212], ["Si", 0.625, 0.625, 0.1212], ["Si", 0.875, 0.875, 0.1212], ["Si", 0.0023, 0.0013, 0.0819], ["Si", 0.2454, 0.253, 0.0807], ["Si", 0.0034, 0.5011, 0.0805], ["Si", 0.2458, 0.7537, 0.0806], ["Si", 0.5006, 0.001, 0.0798], ["Si", 0.7487, 0.2487, 0.0797], ["Si", 0.5008, 0.5037, 0.0808], ["Si", 0.7461, 0.7538, 0.0803], ["Si", 0.1191, 0.3711, 0.0387], ["Si", 0.3485, 0.105, 0.0438], ["Si", 0.1305, 0.8885, 0.0398], ["Si", 0.3706, 0.6287, 0.042], ["Si", 0.6343, 0.3871, 0.04], ["Si", 0.8867, 0.1299, 0.0419], ["Si", 0.6281, 0.8843, 0.0383], ["Si", 0.8841, 0.6375, 0.0421], ["Si", 0.9967, 0.2458, 0.9929], ["Si", 0.22, 0.0358, 0.9928], ["Si", 0.9842, 0.7792, 0.9993], ["Si", 0.2684, 0.4776, 0.0019], ["Si", 0.508, 0.3404, 0.9852], ["Si", 0.7845, 0.9919, 0.001], ["Si", 0.4967, 0.7544, 0.0017], ["Si", 0.8017, 0.4792, 0.0035], ["O", 0.4558, 0.8862, 0.5131], ["Si", 0.419, 0.2606, 0.6383], ["Si", 0.6717, 0.8561, 0.6952], ["Ge", 0.0705, 0.2624, 0.749], ["O", 0.0123, 0.9052, 0.7325], ["O", 0.8713, 0.2731, 0.8654], ["O", 0.8192, 0.52, 0.805], ["O", 0.6472, 0.1964, 0.8189], ["Ge", 0.6709, 0.5531, 0.824], ["Ge", 0.6005, 0.4613, 0.6236], ["O", 0.8574, 0.357, 0.4117], ["O", 0.5202, 0.9584, 0.4445], ["O", 0.965, 0.9213, 0.8152], ["O", 0.92, 0.6403, 0.4706], ["O", 0.0473, 0.7046, 0.9642], ["Ge", 0.4869, 0.6809, 0.6679], ["O", 0.6433, 0.8106, 0.7412], ["O", 0.7296, 0.6692, 0.5213], ["O", 0.3643, 0.3594, 0.997], ["O", 0.2445, 0.3897, 0.5316], ["O", 0.9158, 0.0605, 0.5443], ["O", 0.5308, 0.2032, 0.9691], ["O", 0.47, 0.7774, 0.5843], ["O", 0.3784, 0.0746, 0.8935], ["O", 0.6919, 0.0041, 0.6897], ["O", 0.6172, 0.2089, 0.5315], ["Ge", 0.2446, 0.1117, 0.8683], ["O", 0.9499, 0.3727, 0.7529], ["O", 0.7449, 0.0842, 0.9652], ["Ge", 0.1951, 0.6845, 0.9355], ["O", 0.5982, 0.1623, 0.7384], ["O", 0.2929, 0.4249, 0.8271], ["Ge", 0.7099, 0.2759, 0.8599], ["O", 0.702, 0.3544, 0.7658], ["Si", 0.1199, 0.2042, 0.6543], ["O", 0.5709, 0.5705, 0.7834], ["Ge", 0.0162, 0.6474, 0.8507], ["O", 0.1718, 0.9682, 0.8648], ["O", 0.3781, 0.1761, 0.5187], ["O", 0.8805, 0.8829, 0.9866], ["O", 0.9975, 0.6671, 0.7107], ["O", 0.4451, 0.2538, 0.5905], ["O", 0.2915, 0.1809, 0.8239], ["O", 0.668, 0.3134, 0.453], ["O", 0.8831, 0.5001, 0.66], ["O", 0.5953, 0.6434, 0.992], ["Ge", 0.9735, 0.1093, 0.4983], ["Si", 0.6204, 0.5641, 0.9518], ["O", 0.6363, 0.6965, 0.8462], ["O", 0.7614, 0.5189, 0.9581], ["O", 0.21, 0.9393, 0.7851], ["Si", 0.5977, 0.2536, 0.7765], ["O", 0.0272, 0.137, 0.7785], ["O", 0.6541, 0.2033, 0.9023], ["O", 0.862, 0.2149, 0.485], ["O", 0.454, 0.6377, 0.7166], ["Ge", 0.2757, 0.5708, 0.8456], ["O", 0.9781, 0.0081, 0.4569], ["Ge", 0.5391, 0.8962, 0.5576], ["O", 0.2603, 0.604, 0.5728], ["O", 0.9964, 0.2844, 0.6388], ["O", 0.4572, 0.3039, 0.7826], ["O", 0.7804, 0.5473, 0.7302], ["Si", 0.6213, 0.1218, 0.9405], ["Si", 0.4469, 0.8508, 0.4669], ["O", 0.5037, 0.7137, 0.463], ["Si", 0.5201, 0.7051, 0.8778], ["Si", 0.4609, 0.5749, 0.4741], ["Ge", 0.0902, 0.9155, 0.6206], ["Ge", 0.2501, 0.2569, 0.5021], ["Ge", 0.9731, 0.1925, 0.8976], ["O", 0.7527, 0.7837, 0.4492], ["O", 0.9543, 0.2459, 0.9457], ["O", 0.4971, 0.0401, 0.5737], ["Ge", 0.411, 0.9372, 0.9243], ["O", 0.3124, 0.8447, 0.4454], ["O", 0.1142, 0.1366, 0.9867], ["O", 0.1013, 0.8299, 0.6636], ["O", 0.728, 0.3633, 0.6169], ["O", 0.9021, 0.3718, 0.002], ["O", 0.3381, 0.5928, 0.4994], ["Ge", 0.7243, 0.2829, 0.5002], ["O", 0.3442, 0.6791, 0.6446], ["O", 0.4674, 0.4012, 0.6467], ["O", 0.1533, 0.5801, 0.8803], ["O", 0.2712, 0.9766, 0.9528], ["O", 0.1286, 0.1343, 0.4161], ["O", 0.2285, 0.5352, 0.9601], ["Ge", 0.6682, 0.5269, 0.534], ["Ge", 0.5321, 0.7026, 0.7566], ["Ge", 0.2656, 0.7903, 0.777], ["O", 0.4373, 0.4937, 0.4346], ["O", 0.9333, 0.0352, 0.8937], ["O", 0.2137, 0.3189, 0.7635], ["Ge", 0.8582, 0.9165, 0.5575], ["O", 0.2741, 0.2884, 0.4515], ["O", 0.1435, 0.6798, 0.4393], ["Si", 0.3155, 0.3057, 0.7992], ["O", 0.6997, 0.8951, 0.5652], ["O", 0.5363, 0.4414, 0.9508], ["O", 0.4272, 0.8127, 0.9646], ["O", 0.8944, 0.8346, 0.5144], ["Si", 0.4857, 0.1729, 0.5522], ["O", 0.1183, 0.1689, 0.5098], ["O", 0.0467, 0.4635, 0.4453], ["O", 0.776, 0.4108, 0.5277], ["O", 0.6159, 0.5924, 0.6532], ["O", 0.9458, 0.8784, 0.5996], ["O", 0.6509, 0.4287, 0.8576], ["O", 0.2078, 0.6815, 0.8125], ["O", 0.6507, 0.1289, 0.4112], ["Si", 0.6415, 0.147, 0.6921], ["O", 0.4188, 0.6032, 0.8644], ["Si", 0.2393, 0.5387, 0.5304], ["O", 0.0073, 0.7813, 0.8829], ["Si", 0.079, 0.791, 0.7089], ["O", 0.2682, 0.246, 0.647], ["Ge", 0.8478, 0.3419, 0.6521], ["O", 0.5589, 0.9901, 0.936], ["O", 0.2144, 0.8595, 0.5918], ["O", 0.6345, 0.6095, 0.4083], ["Ge", 0.3178, 0.7355, 0.5967], ["O", 0.4232, 0.7881, 0.7838], ["O", 0.5786, 0.5245, 0.5764], ["O", 0.2091, 0.7544, 0.73], ["O", 0.1085, 0.0705, 0.6326], ["O", 0.5904, 0.6541, 0.9166], ["Ge", 0.8542, 0.625, 0.6921], ["Ge", 0.0549, 0.9789, 0.7763], ["O", 0.4478, 0.8321, 0.8848], ["Si", 0.0593, 0.594, 0.4676], ["O", 0.0973, 0.2005, 0.702], ["Ge", 0.0161, 0.9305, 0.8649], ["O", 0.108, 0.5814, 0.5124], ["O", 0.7623, 0.2383, 0.6837], ["O", 0.7877, 0.7694, 0.6803], ["O", 0.5491, 0.8293, 0.6687], ["Si", 0.821, 0.7327, 0.4891], ["O", 0.559, 0.4961, 0.4982], ["Si", 0.8197, 0.4442, 0.7625], ["O", 0.129, 0.2142, 0.8858], ["O", 0.5181, 0.1739, 0.6639]]}, "structure_after_r2scan": {"lattice_angstrom": [[10.88, 0.0, 0.0], [0.0, 10.88, 0.0], [0.0, 0.0, 33.664]], "sites_fractional": [["Si", 0.0188, 0.0302, 0.4098], ["Si", 0.2352, 0.2305, 0.4069], ["Si", 0.9586, 0.4292, 0.4009], ["Si", 0.2289, 0.7545, 0.4123], ["Si", 0.5537, 0.0276, 0.4006], ["Si", 0.7032, 0.2787, 0.4116], ["Si", 0.5088, 0.5284, 0.3936], ["Si", 0.7261, 0.7223, 0.4036], ["Si", 0.1275, 0.3649, 0.3633], ["Si", 0.3837, 0.124, 0.3682], ["Si", 0.116, 0.8785, 0.3679], ["Si", 0.3581, 0.6439, 0.3639], ["Si", 0.6119, 0.3778, 0.3584], ["Si", 0.8912, 0.1093, 0.3601], ["Si", 0.6337, 0.8707, 0.3618], ["Si", 0.8773, 0.6116, 0.3682], ["Si", 0.0021, 0.2475, 0.322], ["Si", 0.2513, 0.9997, 0.3264], ["Si", 0.9977, 0.7452, 0.3262], ["Si", 0.2474, 0.5017, 0.3242], ["Si", 0.493, 0.2444, 0.3222], ["Si", 0.7528, 0.9981, 0.3223], ["Si", 0.4966, 0.7536, 0.3229], ["Si", 0.7513, 0.5009, 0.3231], ["Si", 0.125, 0.125, 0.2828], ["Si", 0.375, 0.375, 0.2828], ["Si", 0.125, 0.625, 0.2828], ["Si", 0.375, 0.875, 0.2828], ["Si", 0.625, 0.125, 0.2828], ["Si", 0.875, 0.375, 0.2828], ["Si", 0.625, 0.625, 0.2828], ["Si", 0.875, 0.875, 0.2828], ["Si", 0.0, 0.0, 0.2424], ["Si", 0.25, 0.25, 0.2424], ["Si", 0.0, 0.5, 0.2424], ["Si", 0.25, 0.75, 0.2424], ["Si", 0.5, 0.0, 0.2424], ["Si", 0.75, 0.25, 0.2424], ["Si", 0.5, 0.5, 0.2424], ["Si", 0.75, 0.75, 0.2424], ["Si", 0.125, 0.375, 0.202], ["Si", 0.375, 0.125, 0.202], ["Si", 0.125, 0.875, 0.202], ["Si", 0.375, 0.625, 0.202], ["Si", 0.625, 0.375, 0.202], ["Si", 0.875, 0.125, 0.202], ["Si", 0.625, 0.875, 0.202], ["Si", 0.875, 0.625, 0.202], ["Si", 0.0, 0.25, 0.1616], ["Si", 0.25, 0.0, 0.1616], ["Si", 0.0, 0.75, 0.1616], ["Si", 0.25, 0.5, 0.1616], ["Si", 0.5, 0.25, 0.1616], ["Si", 0.75, 0.0, 0.1616], ["Si", 0.5, 0.75, 0.1616], ["Si", 0.75, 0.5, 0.1616], ["Si", 0.125, 0.125, 0.1212], ["Si", 0.375, 0.375, 0.1212], ["Si", 0.125, 0.625, 0.1212], ["Si", 0.375, 0.875, 0.1212], ["Si", 0.625, 0.125, 0.1212], ["Si", 0.875, 0.375, 0.1212], ["Si", 0.625, 0.625, 0.1212], ["Si", 0.875, 0.875, 0.1212], ["Si", 0.0012, 0.0023, 0.082], ["Si", 0.245, 0.2533, 0.0806], ["Si", 0.0029, 0.5003, 0.0803], ["Si", 0.247, 0.7525, 0.0807], ["Si", 0.5015, 0.9999, 0.0794], ["Si", 0.7488, 0.2485, 0.0796], ["Si", 0.5021, 0.5025, 0.0808], ["Si", 0.7455, 0.7532, 0.0801], ["Si", 0.1182, 0.3688, 0.0384], ["Si", 0.3509, 0.1073, 0.0432], ["Si", 0.1304, 0.8878, 0.0408], ["Si", 0.3702, 0.6253, 0.0423], ["Si", 0.6355, 0.3868, 0.0397], ["Si", 0.8833, 0.1274, 0.0412], ["Si", 0.6255, 0.8806, 0.0372], ["Si", 0.8824, 0.6353, 0.0418], ["Si", 0.9954, 0.2426, 0.9935], ["Si", 0.2189, 0.0336, 0.9937], ["Si", 0.9851, 0.778, 0.0008], ["Si", 0.2697, 0.4735, 0.0033], ["Si", 0.5089, 0.3356, 0.9859], ["Si", 0.7835, 0.9859, 0.0013], ["Si", 0.4942, 0.7484, 0.0015], ["Si", 0.801, 0.4778, 0.0026], ["O", 0.4581, 0.8866, 0.5102], ["Si", 0.4093, 0.2441, 0.6394], ["Si", 0.6656, 0.8373, 0.6943], ["Ge", 0.0626, 0.2449, 0.7502], ["O", 0.0028, 0.8859, 0.7325], ["O", 0.864, 0.2598, 0.8657], ["O", 0.8117, 0.5053, 0.8048], ["O", 0.642, 0.1829, 0.8187], ["Ge", 0.6628, 0.5393, 0.824], ["Ge", 0.5963, 0.4431, 0.6255], ["O", 0.8515, 0.3201, 0.4077], ["O", 0.5167, 0.956, 0.4416], ["O", 0.9548, 0.9025, 0.8152], ["O", 0.9064, 0.6288, 0.4684], ["O", 0.0503, 0.702, 0.9659], ["Ge", 0.4818, 0.661, 0.6685], ["O", 0.6368, 0.79, 0.7397], ["O", 0.718, 0.6578, 0.5198], ["O", 0.3647, 0.3548, 0.9971], ["O", 0.2433, 0.387, 0.5291], ["O", 0.9175, 0.0478, 0.5433], ["O", 0.5297, 0.1967, 0.9706], ["O", 0.4659, 0.7633, 0.5797], ["O", 0.3687, 0.0593, 0.8929], ["O", 0.6827, 0.9858, 0.689], ["O", 0.5839, 0.1996, 0.5286], ["Ge", 0.2356, 0.0962, 0.8679], ["O", 0.9415, 0.3551, 0.7529], ["O", 0.7422, 0.0743, 0.9644], ["Ge", 0.1993, 0.6821, 0.9389], ["O", 0.5914, 0.1453, 0.7385], ["O", 0.2878, 0.4121, 0.8265], ["Ge", 0.7027, 0.2617, 0.8602], ["O", 0.6935, 0.3389, 0.7644], ["Si", 0.1115, 0.1879, 0.6554], ["O", 0.5644, 0.5532, 0.7825], ["Ge", 0.9894, 0.6143, 0.8661], ["O", 0.1616, 0.9534, 0.8628], ["O", 0.3443, 0.1556, 0.5216], ["O", 0.8813, 0.8792, 0.9862], ["O", 0.9926, 0.6484, 0.7092], ["O", 0.4269, 0.2386, 0.5911], ["O", 0.2848, 0.1659, 0.8236], ["O", 0.648, 0.323, 0.4542], ["O", 0.8729, 0.4823, 0.6593], ["O", 0.5934, 0.6399, 0.9903], ["Ge", 0.955, 0.1056, 0.4964], ["Si", 0.6191, 0.5579, 0.9511], ["O", 0.6275, 0.6854, 0.8439], ["O", 0.7619, 0.5185, 0.9568], ["O", 0.2022, 0.9227, 0.7838], ["Si", 0.5901, 0.2383, 0.7766], ["O", 0.0184, 0.1176, 0.7782], ["O", 0.6443, 0.1917, 0.9023], ["O", 0.8223, 0.1864, 0.4842], ["O", 0.4431, 0.6223, 0.7168], ["Ge", 0.2664, 0.5596, 0.8442], ["O", 0.9705, 0.0044, 0.4553], ["Ge", 0.5344, 0.8875, 0.556], ["O", 0.2534, 0.6003, 0.5689], ["O", 0.9888, 0.2674, 0.6389], ["O", 0.4492, 0.2879, 0.7817], ["O", 0.7752, 0.5305, 0.7302], ["Si", 0.6161, 0.1128, 0.9416], ["Si", 0.4448, 0.847, 0.4646], ["O", 0.4988, 0.708, 0.4619], ["Si", 0.5129, 0.695, 0.8766], ["Si", 0.4495, 0.5713, 0.4734], ["Ge", 0.0857, 0.9007, 0.6208], ["Ge", 0.2344, 0.2529, 0.5008], ["Ge", 0.966, 0.1789, 0.8984], ["O", 0.7453, 0.7799, 0.4488], ["O", 0.9515, 0.2374, 0.9457], ["O", 0.4834, 0.0265, 0.5737], ["Ge", 0.405, 0.9259, 0.9249], ["O", 0.3072, 0.8371, 0.4448], ["O", 0.1133, 0.1334, 0.9863], ["O", 0.0914, 0.8129, 0.6629], ["O", 0.7204, 0.3428, 0.6169], ["O", 0.8993, 0.3697, 0.9997], ["O", 0.3181, 0.5929, 0.4935], ["Ge", 0.6981, 0.2726, 0.5009], ["O", 0.3453, 0.6573, 0.6415], ["O", 0.4608, 0.3838, 0.6469], ["O", 0.1494, 0.5686, 0.8803], ["O", 0.2668, 0.9688, 0.954], ["O", 0.1304, 0.1268, 0.4161], ["O", 0.2314, 0.5314, 0.9611], ["Ge", 0.6537, 0.5194, 0.5352], ["Ge", 0.524, 0.6862, 0.7568], ["Ge", 0.2583, 0.7738, 0.776], ["O", 0.4385, 0.4866, 0.4343], ["O", 0.9246, 0.0224, 0.8931], ["O", 0.2056, 0.3026, 0.7636], ["Ge", 0.8551, 0.9053, 0.5564], ["O", 0.2747, 0.2805, 0.4512], ["O", 0.1306, 0.6678, 0.4367], ["Si", 0.3085, 0.2913, 0.7994], ["O", 0.695, 0.8929, 0.5631], ["O", 0.5372, 0.4337, 0.9505], ["O", 0.4209, 0.7999, 0.9637], ["O", 0.8877, 0.821, 0.5137], ["Si", 0.4596, 0.1577, 0.5525], ["O", 0.0863, 0.1931, 0.5049], ["O", 0.0274, 0.4485, 0.4442], ["O", 0.7557, 0.3977, 0.5278], ["O", 0.6123, 0.5697, 0.6568], ["O", 0.9434, 0.8649, 0.5978], ["O", 0.6417, 0.4138, 0.8565], ["O", 0.2015, 0.6605, 0.8085], ["O", 0.6655, 0.1302, 0.4088], ["Si", 0.6335, 0.1289, 0.6925], ["O", 0.4104, 0.5953, 0.8623], ["Si", 0.2289, 0.535, 0.5269], ["O", 0.9946, 0.7685, 0.8846], ["Si", 0.0716, 0.7742, 0.7087], ["O", 0.2596, 0.23, 0.6488], ["Ge", 0.8402, 0.3236, 0.6525], ["O", 0.5505, 0.983, 0.937], ["O", 0.2131, 0.8483, 0.5927], ["O", 0.6304, 0.6069, 0.4074], ["Ge", 0.3162, 0.7235, 0.5953], ["O", 0.4167, 0.7777, 0.782], ["O", 0.5774, 0.5186, 0.58], ["O", 0.2037, 0.741, 0.7283], ["O", 0.1021, 0.0557, 0.6326], ["O", 0.5861, 0.641, 0.9143], ["Ge", 0.8476, 0.6076, 0.6921], ["Ge", 0.0461, 0.9593, 0.7768], ["O", 0.4446, 0.8232, 0.8844], ["Si", 0.0452, 0.5814, 0.4652], ["O", 0.0867, 0.1839, 0.7027], ["Ge", 0.0062, 0.9149, 0.865], ["O", 0.0937, 0.5686, 0.51], ["O", 0.7547, 0.219, 0.6833], ["O", 0.7827, 0.7522, 0.6793], ["O", 0.5449, 0.8087, 0.6669], ["Si", 0.8109, 0.7221, 0.4881], ["O", 0.5327, 0.4935, 0.5032], ["Si", 0.8121, 0.4277, 0.763], ["O", 0.1197, 0.2003, 0.8836], ["O", 0.5102, 0.1567, 0.6639]]}, "definitions": "The barrier for holes is the channel's valence edge less the insulator's, and that for electrons is the insulator's conduction edge less the channel's. By our own rule, the glass's valence edge passes over one filled level for every 20 anions, which in oxides usually puts it 0.2 to 0.7 eV under the highest, and with nitrogen can put it further. Its conduction edge passes over up to as many empty levels that are spread over fewer than ten atoms.", "notes_on_the_results": {"why_null": "Most of this design's stacks have no gap, so charge can cross their interfaces and pin the line-up. The mean barriers are left null, as are those of each stack with no gap."}, "run_times": ["r²SCAN and HSE06 on the channel's crystal in our DFT code (8 atoms): 26 s on 16 vCPUs (Intel Xeon).", "melt, quench and vibrations of the glass with PET-MAD, 6 runs (114 atoms): 2,387 to 2,602 s each on 4 vCPUs (AMD EPYC).", "r²SCAN relaxation of the glass in our DFT code, 6 runs (114 atoms): 89 to 183 s each on 16 vCPUs (AMD EPYC).", "levels of the glass in our DFT code, once with HSE06 and twice with dielectric-dependent PBE0, 6 runs (114 atoms): 333 to 648 s each on 16 vCPUs (AMD EPYC, Intel Xeon).", "melt and quench of the insulator on the channel with PET-MAD, 10 runs (230 atoms): 925 to 3,990 s each on 16 vCPUs (AMD EPYC).", "r²SCAN relaxation of the stack in our DFT code, 10 runs (230 atoms): 112 to 563 s each on 16 vCPUs (AMD EPYC, Intel Xeon)."]}